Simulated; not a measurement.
{"title": "Br• breaking the Si–Si back bond of (*Si)₃SiCl, on Si(111), with one Cl on each top Si atom", "sort": "a radical's attack on a back bond", "process": "chemical etching, by neutral molecules or atoms in a vacuum, with no ions, light or solvent", "equation": "(*Si)₃SiCl + Br(g) → (*Si)₂SiBrCl + *Si•", "notation": "A star marks an atom that is bound to the rest of the solid, a dot a dangling bond, and (g) one molecule or atom in the gas.", "surface": "Si(111), with one Cl on each top Si atom.", "molecules": ["Br, bromine atom"], "series": [{"series": "A radical breaks one of a surface atom's bonds (the surface: Si(111), with one Cl on each top Si atom; the site: 1; the bond: to *Si (a back bond); the atom's end groups: Cl; the atom's bonds to the solid: 3; the atom that the radical attacks: the reacting one)", "what_changes": "the etchant", "here": "Br"}, {"series": "A radical breaks one of a surface atom's bonds (the etchant: Br; the atom's end groups: Cl; the atom's bonds to the solid: 3; the atom that the radical attacks: the reacting one; the kind of bond: one to the solid)", "what_changes": "the surface and its site", "here": "Si(111), with one Cl on each top Si atom; site 1; (*Si)₃SiCl; bond to *Si (a back bond)"}, {"series": "A radical breaks one of a surface atom's bonds (the etchant: Br; the surface: Si(111), with one Cl on each top Si atom; the site: 1; the atom's end groups at first: Cl; the atom that the radical attacks: the reacting one; the kind of bond: one to the solid; the earlier steps' gas: Cl₂)", "what_changes": "the number of earlier steps on that atom", "here": "0, (*Si)₃SiCl, bond to *Si (a back bond)"}], "method": {"slab": "The slab was cut from the bulk crystal, with 3 bilayers and an H-capped back. The lowest bilayer and its H are held. For this record DFT relaxed all but the 27 held atoms of the slab's 72 (Si₅₄H₉Cl₉), in a periodic cell of 11.53 by 11.53 Å at 120° (1.15 nm²) that is 27.5 Å high.", "dft": "Plane-wave PAW DFT, with a cutoff of 510 eV (around which the plane waves fade out), a 2×2 mesh of k-points shifted from Γ by 0.5 and 0.5 of a step, Gaussian smearing of 0.01 eV and a dipole correction. Each gas is one molecule in a box, at the same cutoff. Structures were converged on r²SCAN+rVV10's own forces, to 0.03 eV/Å unless a doubt says otherwise, by our optimiser, in which a learned potential only chooses the next point. Each energy is then a single point with a search for lower electronic states, magnetic ones included. The values in HSE06-D3(BJ), rev-vdW-DF2 and RPBE are such single points on r²SCAN+rVV10's structures, and not those methods' own minima or saddles. RPBE has no dispersion term, so can put a state that dispersion binds, as it does a large adsorbed molecule, far too high.", "search": "Paths were searched with the potential PET-MAD (PET-MAD-S 1.6, learned from r²SCAN without spin), with D3(BJ) added. From 3 choices of reacting atoms it relaxed 80 poses with the bonds half made, tried to climb from 13 of them to saddles, and drove the bonds from 26 other starts, and found 0 paths. The lowest paths, if any, were then tried in DFT. Each saddle has a negative curvature in DFT, and was followed down on both sides. A lower path, or another reaction altogether, may exist. Any barrier between the gas and the path's start wasn't searched for in DFT. Beside those counts, a second search from 30 new starts, with another learned potential, offered DFT two further paths. Paths that begin after some other reaction were refused. That was so for 26 of the first search's tries, so another reaction may come first. The lowest product was also sought by a second search, from new starts. Products with no other broken bond were also sought from every side of the bond. DFT's best path from those searches strayed from the named mechanism, with its top at +0.67 eV from the reactants apart in r²SCAN+rVV10. In a further try DFT led the etchant to the bond along 5 open lines, which PET-MAD had helped to choose. On a line, one of the etchant's atoms was held near points 0.2 Å apart while the rest relaxed roughly, and was then let go. Saddles were sought freely from the humps of any line that ended as asked. Of 5 starts, 5 gave the step's new bonds with no other change, and none took the etchant to another atom or bond. On 3 lines of the former, the saddle that was found led elsewhere. The path that is given came from that try.", "clusters": "A value “on a cluster” is the slab's in HSE06-D3(BJ), plus the named method's less HSE06-D3(BJ)'s on H15BrClSi7, which is cut from each structure around the reacting atoms, with H on its 15 cut bonds. A gas is its own cluster. Those runs are the DFT code's, all-electron and scalar-relativistic, with the functionals in x2c-TZVPPall with added diffuse functions, and with no counterpoise correction. CCSD(T) is on restricted Hartree–Fock orbitals, with a frozen core and frozen natural orbitals, in x2c-TZVPPall, and MP2 adds the step to x2c-QZVPPall with diffuse functions, without extrapolating. Whatever the cluster leaves out, such as most of a molecule's binding by dispersion, stays the hybrid's. As a test of the cut, the change from r²SCAN+rVV10 to HSE06-D3(BJ) in the barrier differs by 0.03 eV between cluster and slab, or 3% of that value.", "zero_point_terms": "They are harmonic, from the vibrations of 9 atoms at and around the reacting bonds, with all the others held.", "warnings": "The optimiser's points go through the program's interface for dynamics, which can warn of a trajectory's energy whenever the search jumps to an unrelated structure. A real change of electronic state at a given structure shows against its single point, and is then listed as a doubt."}, "known_errors": ["For five abstractions of H from silanes and germane by H or Br atoms in the gas, whose measured activation energies are 0.03 to 0.22 eV, r²SCAN+rVV10 and HSE06-D3(BJ) gave no barrier, and CCSD(T) on r²SCAN+rVV10's paths was 67% too low, so all missed our mark. The highest step of one atom's removal didn't predict the measured activation energies of eight whole etches of Si and SiO₂, and missed our mark. Three of those, all by halogens or their atoms, had a stage for which no path to a stable product was found, and the other five were off by 0.8 eV on average (about 80%).", "In a random 44 steps with a whole barrier, a harder search from another seed moved that by a mean 0.04 eV (3%), and lowered no highest saddle by over 0.05 eV, but in two it found only a barrier 0.3 or 0.5 eV (5 or 48%) higher. Of eight with a partial or stray path, it lowered one by 1.05 eV (75% of those barriers' mean). Of 11 with no barrier, it gave a saddle in one. ", "Energies are electronic ones, extrapolated to no smearing, with no zero-point, thermal or entropy terms and no spin–orbit coupling. They hold for this slab and coverage, and the slab's size wasn't varied for this case.", "A radical's barrier depends on the side from which it comes, and even a harder search can miss the best side. "], "doubts": ["Semilocal DFT spreads an unpaired electron too widely, which usually lowers a radical's barriers, and can remove them.", "Spin–orbit coupling is left out. It lowers a free halogen atom more than a bound one, so energies from the gas are too low, slightly for Cl and most for I.", "Some of these results are doubtful; see the notes after them."], "reacting_bonds": {"mechanism_searched": "The radical binds to the reacting Si atom, and the bond parts. An attack on the bond's other atom is another step.", "site_and_mechanism": "directly", "bonds_to_form": ["Si46–Br73"], "bonds_to_break": ["Si46–Si43"]}, "outcome": "Two saddles were found on the path. A free etchant may well be drawn to another atom first.", "values": [{"quantity": "barrier", "definition": "The energy of saddle 1 less that of the path's start. It's the path's largest rise from a minimum to a later saddle.", "eV": {"r²SCAN+rVV10": 0.98, "CCSD(T) on a cluster": 1.44, "HSE06-D3(BJ)": 1.11, "rev-vdW-DF2": 0.81, "RPBE": 1.48, "ωB97M-V on a cluster": 1.4}, "agreement": "The slab's 3 methods with dispersion span 0.30 eV, or 31% of r²SCAN+rVV10's value.", "zero_point_term_to_add_eV": {"r²SCAN+rVV10": -0.02}}, {"quantity": "saddle's energy from the gas", "definition": "The energy of saddle 1 less that of the reactants apart. It's negative where the saddle lies below the gas's level.", "eV": {"r²SCAN+rVV10": 0.75, "CCSD(T) on a cluster": 1.29, "HSE06-D3(BJ)": 0.92, "rev-vdW-DF2": 0.51, "RPBE": 1.43, "ωB97M-V on a cluster": 1.24}, "agreement": "The slab's 3 methods with dispersion agree on the sign, and span 0.41 eV, or 55% of r²SCAN+rVV10's value. RPBE, without dispersion, has the same sign as r²SCAN+rVV10.", "zero_point_term_to_add_eV": {"r²SCAN+rVV10": -0.01}}, {"quantity": "reverse barrier", "definition": "The energy of saddle 1 less that of the path's end. It's the largest such rise on the way back from the path's end.", "eV": {"r²SCAN+rVV10": 0.41, "CCSD(T) on a cluster": 0.71, "HSE06-D3(BJ)": 0.56, "rev-vdW-DF2": 0.22, "RPBE": 0.16, "ωB97M-V on a cluster": 0.7}, "agreement": "The slab's 3 methods with dispersion span 0.34 eV, or 83% of r²SCAN+rVV10's value.", "zero_point_term_to_add_eV": {"r²SCAN+rVV10": -0.03}}, {"quantity": "adsorption energy", "definition": "The energy of the path's start less that of the reactants apart. It's negative where the gas binds, before it reacts. Only places near the reacting sites were searched.", "eV": {"r²SCAN+rVV10": -0.23, "CCSD(T) on a cluster": -0.16, "HSE06-D3(BJ)": -0.19, "rev-vdW-DF2": -0.3, "RPBE": -0.04, "ωB97M-V on a cluster": -0.17}, "agreement": "The slab's 3 methods with dispersion agree on the sign, and span 0.11 eV, or 48% of r²SCAN+rVV10's value. RPBE, without dispersion, has the same sign as r²SCAN+rVV10.", "zero_point_term_to_add_eV": {"r²SCAN+rVV10": 0.0}}, {"quantity": "reaction energy", "definition": "The energy of the path's end less that of the reactants apart. It's negative where the step releases energy. The product is the minimum in which this path ends, and may not be the lowest.", "eV": {"r²SCAN+rVV10": 0.34, "CCSD(T) on a cluster": 0.58, "HSE06-D3(BJ)": 0.36, "rev-vdW-DF2": 0.29, "RPBE": 1.27, "ωB97M-V on a cluster": 0.53}, "agreement": "The slab's 3 methods with dispersion agree on the sign, and span 0.07 eV, or 21% of r²SCAN+rVV10's value. RPBE, without dispersion, has the same sign as r²SCAN+rVV10.", "zero_point_term_to_add_eV": {"r²SCAN+rVV10": 0.01}}], "notes": ["A separate search over sites and conformers found no product of this equation alone that lies more than 0.05 eV below this path's.", "HSE06-D3(BJ)'s values, and those on a cluster that build on them, are less sure, since the program warned of the path's end (dispersion reference change)."], "states": {"about": "All of these are r²SCAN+rVV10's, unless a key names another method. An atom's number is its place in the cell, and a bonded neighbour is any atom within about 1.3 times the sum of the covalent radii, which at a saddle can be a mere contact. Energies count from the surface before the step, with any arriving gas far away. An imaginary wavenumber is from DFT's curvature along a direction that the optimiser's model gave, so its size is a lower limit. Bader's charges are left out where their basins were doubtful, and on a slab with covalent bonds between like atoms, where their signs can mislead. Löwdin's are on another scale, and are too positive by the electrons that their orbitals miss, as their mean shows. Atoms' moments are Hirshfeld's. A slab's gap and edges are those of the whole thin slab at its k-points, surface states and underside included, so they aren't the material's own. Those points omit Γ, so they can overstate even the slab's gap, and serve only to compare states. The dipole is the whole cell's, and is positive where its positive end is on top.", "in_order": [{"state": "the surface before the step", "is": "a minimum", "lengths_Å": {"Si46–Si43": 2.35}, "bonded_neighbours_Å": {"Si43": "Si47 2.35, Si52 2.35, Si46 2.35, Si28 2.36", "Si46": "Cl64 2.06, Si45 2.35, Si37 2.35, Si43 2.35"}, "loewdin_charges_e": {"Si43": -0.03, "Si46": 0.4, "mean of all atoms": 0.05}, "gap_eV": {"r²SCAN+rVV10": 1.32, "HSE06-D3(BJ)": 1.75}, "band_edges_from_the_vacuum_eV": {"r²SCAN+rVV10": {"highest_filled": -6.04, "lowest_empty": -4.72}, "HSE06-D3(BJ)": {"highest_filled": -6.37, "lowest_empty": -4.61}}, "dipole_e_Å": -0.7}, {"state": "the arriving gas", "is": "an atom of Br", "bonded_neighbours_Å": {"Br73": "none"}, "loewdin_charges_e": {"Br73": 0.01, "mean of all atoms": 0.01}, "moments_muB": {"molecule": 1.0, "Br73": 1.0}}, {"state": "the path's start", "is": "a minimum", "energy_eV": -0.23, "lengths_Å": {"Si46–Br73": 5.37, "Si46–Si43": 2.35}, "bonded_neighbours_Å": {"Si43": "Si46 2.35, Si47 2.35, Si52 2.35, Si28 2.35", "Si46": "Cl64 2.06, Si43 2.35, Si45 2.35, Si37 2.35", "Br73": "none"}, "loewdin_charges_e": {"Si43": -0.03, "Si46": 0.4, "Br73": -0.12, "mean of all atoms": 0.05}, "moments_muB": {"cell": 0.99, "Br73": 0.83}, "gap_eV": {"r²SCAN+rVV10": 0.01, "HSE06-D3(BJ)": 0.39}, "dipole_e_Å": -0.99}, {"state": "saddle 1", "is": "a saddle", "energy_eV": 0.75, "lengths_Å": {"Si46–Br73": 2.52, "Si46–Si43": 2.4}, "angles_deg": {"Si43–Si46–Br73": 86}, "imaginary_wavenumber_per_cm": 177, "bonded_neighbours_Å": {"Si43": "Si47 2.35, Si52 2.36, Si28 2.38, Si46 2.40", "Si46": "Cl64 2.16, Si45 2.36, Si43 2.40, Si37 2.43, Br73 2.52", "Br73": "Si46 2.52"}, "loewdin_charges_e": {"Si43": -0.03, "Si46": 0.42, "Br73": -0.13, "mean of all atoms": 0.05}, "moments_muB": {"cell": 0.99, "Br73": 0.33, "Cl64": 0.17, "Cl70": 0.12}, "gap_eV": {"r²SCAN+rVV10": 0.03, "HSE06-D3(BJ)": 0.24}, "dipole_e_Å": -0.7}, {"state": "intermediate 1", "is": "a minimum", "energy_eV": 0.38, "lengths_Å": {"Si46–Br73": 2.29, "Si46–Si43": 2.43}}, {"state": "saddle 2", "is": "a saddle", "energy_eV": 0.43, "lengths_Å": {"Si46–Br73": 2.27, "Si46–Si43": 2.59}, "angles_deg": {"Si43–Si46–Br73": 78}, "imaginary_wavenumber_per_cm": 324, "bonded_neighbours_Å": {"Si43": "Si52 2.36, Si47 2.37, Si28 2.38, Si46 2.59", "Si46": "Cl64 2.16, Br73 2.27, Si37 2.38, Si45 2.40, Si43 2.59", "Br73": "Si46 2.27"}, "loewdin_charges_e": {"Si43": -0.03, "Si46": 0.47, "Br73": -0.1, "mean of all atoms": 0.05}, "moments_muB": {"cell": 1.0, "Si43": 0.16}, "gap_eV": {"r²SCAN+rVV10": 0.05, "HSE06-D3(BJ)": 0.31}, "dipole_e_Å": -0.73}, {"state": "the path's end", "is": "a minimum", "energy_eV": 0.34, "lengths_Å": {"Si46–Br73": 2.23, "Si46–Si43": 2.97}, "bonded_neighbours_Å": {"Si43": "Si47 2.35, Si52 2.35, Si28 2.37", "Si46": "Cl64 2.09, Br73 2.23, Si45 2.36, Si37 2.36", "Br73": "Si46 2.23"}, "loewdin_charges_e": {"Si43": 0.0, "Si46": 0.52, "Br73": -0.04, "mean of all atoms": 0.05}, "moments_muB": {"cell": 1.0, "Si43": 0.38, "Br73": 0.12}, "gap_eV": {"r²SCAN+rVV10": 0.76, "HSE06-D3(BJ)": 1.07}, "dipole_e_Å": -0.64}]}, "structures": {"about": "Positions in Å of the reacting groups and the atoms that hold them, with the vacuum along +z. The minima and saddles are r²SCAN+rVV10's. The slab is periodic in its plane, so two bonded atoms may be printed a cell apart.", "the path's start": "Si28 1.92 5.55 11.42; Si37 5.77 5.55 13.77; Si43 1.93 5.55 13.77; Si45 3.85 2.22 13.77; Si46 3.85 4.44 14.54; Si47 1.92 7.77 14.55; Si52 0.00 4.44 14.54; Cl64 3.83 4.43 16.60; Br73 1.51 3.59 19.30", "saddle 1": "Si28 1.94 5.54 11.47; Si37 5.72 5.49 13.78; Si43 1.97 5.51 13.85; Si45 3.83 2.21 13.86; Si46 3.84 4.36 14.84; Si47 1.92 7.76 14.54; Si52 -0.04 4.45 14.47; Cl64 5.22 4.11 16.48; Br73 2.46 4.27 16.95", "saddle 2": "Si28 1.93 5.54 11.47; Si37 5.77 5.55 13.82; Si43 2.00 5.49 13.84; Si45 3.83 2.22 13.82; Si46 4.05 4.33 14.94; Si47 1.96 7.77 14.51; Si52 0.01 4.42 14.51; Cl64 5.44 3.49 16.37; Br73 2.87 5.01 16.75", "the path's end": "Si28 1.93 5.55 11.44; Si37 5.78 5.56 13.83; Si43 1.91 5.55 13.80; Si45 3.84 2.20 13.83; Si46 4.27 4.19 15.01; Si47 1.94 7.79 14.51; Si52 -0.01 4.41 14.51; Cl64 5.49 3.49 16.56; Br73 2.85 5.02 16.53"}, "notes_on_the_results": {"doubts": ["In intermediate 1 the total moment doesn't fit the number of electrons, since levels are partly filled over the k-points. That is no true spin state of one reacting site."]}, "run_times": ["search for the step's paths with the learned potential PET-MAD and D3(BJ) (73 atoms): 1,942 s on 16 vCPUs (Intel Xeon).", "starts for a second search with the learned potential PET-MAD and D3(BJ) (73 atoms): 149 s on 8 vCPUs (AMD EPYC).", "searches for saddles and their ends with a learned potential, and not DFT (73 atoms): 110 s on one shared H100.", "single points on a second search's paths with the learned potential PET-MAD and D3(BJ) (73 atoms): 31 s on 4 vCPUs (AMD EPYC).", "r²SCAN+rVV10 relaxation, with the learned potential PET-MAD choosing the steps, 10 runs (72 to 73 atoms): 49 to 1,202 s each on 16 vCPUs (AMD EPYC, Intel Xeon).", "r²SCAN+rVV10 single point, with a search for lower electronic states, 21 runs (72 to 73 atoms): 69 to 429 s each on 16 vCPUs (AMD EPYC, AMD EPYC 9755, Intel Xeon, Intel Xeon 6975P-C, Intel Xeon Platinum 8259CL).", "r²SCAN+rVV10 relaxation of a molecule in the DFT code, with the learned potential PET-MAD choosing the steps (1 atoms): 67 s on 8 vCPUs (AMD EPYC).", "r²SCAN+rVV10 single point of a molecule in the DFT code, with a search for lower electronic states (1 atoms): 63 s on 8 vCPUs (AMD EPYC).", "r²SCAN+rVV10 search for saddles and their ends in the DFT code, with the learned potential PET-MAD choosing the steps, 2 runs (73 atoms): 1,922 to 11,080 s each on 16 vCPUs (AMD EPYC, Intel Xeon).", "search for the lowest product with the learned potential PET-MAD and D3(BJ) (73 atoms): 147 s on 16 vCPUs (Intel Xeon).", "first guesses at the step's saddles with the learned potential PET-MAD and D3(BJ) (73 atoms): 164 s on 16 vCPUs (AMD EPYC).", "relaxations with a learned potential, and not DFT (73 atoms): 28 s on one shared H100.", "checks of the proposed structures with the learned potential PET-MAD and D3(BJ) (73 atoms): 18 s on 8 vCPUs (Intel Xeon).", "rev-vdW-DF2 single point, with a search for lower electronic states, 2 runs (72 to 73 atoms): 53 to 364 s each on 16 vCPUs (AMD EPYC, Intel Xeon).", "RPBE single point, with a search for lower electronic states, 2 runs (72 to 73 atoms): 42 to 153 s each on 16 vCPUs (AMD EPYC).", "HSE06-D3(BJ) single point, with a search for lower electronic states (73 atoms): 20 s on one H100.", "rev-vdW-DF2 single point of a molecule in the DFT code, with a search for lower electronic states (1 atoms): 55 s on 8 vCPUs (AMD EPYC).", "RPBE single point of a molecule in the DFT code, with a search for lower electronic states (1 atoms): 26 s on 8 vCPUs (AMD EPYC).", "HSE06-D3(BJ) single point of a molecule in the DFT code, with a search for lower electronic states (1 atoms): 24 s on 8 vCPUs (AMD EPYC).", "HSE06-D3(BJ) single point, with a search for lower electronic states (72 atoms): 16 s on one H200.", "rev-vdW-DF2 single points on 4 structures in the DFT code, with a search for lower electronic states, 2 runs (73 atoms): 484 to 719 s each on 16 vCPUs (AMD EPYC, Intel Xeon).", "RPBE single points on 4 structures in the DFT code, with a search for lower electronic states, 2 runs (73 atoms): 256 to 538 s each on 16 vCPUs (AMD EPYC, Intel Xeon).", "HSE06-D3(BJ) single points on 4 structures in the DFT code, with a search for lower electronic states, 2 runs (73 atoms): 67 to 76 s each on one H100.", "r²SCAN+rVV10 force constants by finite differences in the DFT code, 9 runs (72 to 73 atoms): 270 to 2,337 s each on 16 vCPUs (AMD EPYC, Intel Xeon, Intel Xeon 6975P-C).", "r²SCAN+rVV10 force constants by finite differences in the DFT code (1 atoms): 67 s on 8 vCPUs (AMD EPYC).", "search for open lines to the bond with the learned potential PET-MAD and D3(BJ) (73 atoms): 254 s on 16 vCPUs (AMD EPYC).", "r²SCAN+rVV10 search for a direct attack in the DFT code, with the learned potential PET-MAD choosing the steps, 5 runs (73 atoms): 2,520 to 5,776 s each on 16 vCPUs (AMD EPYC, Intel Xeon).", "search for an intact product with the learned potential PET-MAD and D3(BJ) (73 atoms): 331 s on 16 vCPUs (AMD EPYC).", "single points of a molecule or a capped cluster in HSE06-D3(BJ), ωB97M-V, r²SCAN+rVV10, in a triple-zeta basis, in the DFT code, 6 runs (1 to 24 atoms): 3 to 261 s each on 8 vCPUs (AMD EPYC, Intel Xeon).", "CCSD(T) of a molecule or a capped cluster in a triple-zeta basis, with MP2 in a quadruple-zeta one, in the DFT code (23 atoms): 245 s on 16 vCPUs (Intel Xeon).", "CCSD(T) of a molecule or a capped cluster in a triple-zeta basis, with MP2 in a quadruple-zeta one, in the DFT code (1 atoms): 4 s on 8 vCPUs (AMD EPYC).", "CCSD(T) of a molecule or a capped cluster in a triple-zeta basis, with MP2 in a quadruple-zeta one, in the DFT code, 4 runs (24 atoms): 413 to 1,600 s each on 32 vCPUs (AMD EPYC)."]}